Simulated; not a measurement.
{"formula": "MgAg8Ga2", "space_group": "C2/m", "property": "orbital make-up of the electronic states", "method": {"name": "r²SCAN, with Löwdin's projections of the states", "program": "our DFT code", "known_error": "In our tests on 61 crystals, our DFT code and VASP agreed within 0.05 eV on a centre and 1 point on a share nine times in ten, but another choice of orbitals often changes a share by 10 to 60% of itself, and typically moves a centre by 0.1 eV, or by 0.3 for an early metal's d and 0.7 for a metal's p."}, "notes": ["Our DFT code projects the states on free atoms' orbitals, made orthogonal by Löwdin's method, and our own script averages over energy, so counts and shares are approximate.", "A shell's centre is the mean energy of the middle 80% of its filled states, over all its element's atoms, and its marks are the means around their 10% and 90% points. Its count includes its share of the bonds, so a formally empty shell has one too.", "Energies are from the Fermi level, and states are counted down to −12 eV, or −17 for Ga 4s and Ga 4p. A shell may have gaps between its marks, so its centre is a mean and needn't be a level. Weight in a distant band can pull a mark far out, and the centre too.", "Densities of states are of both spins, and are converged to about 5%, except beside narrow peaks and in dips. Those at the Fermi level are averaged over about 0.1 eV, so beside a steep edge they take in its tail."], "caution": "Some of these results are doubtful; see the notes after them.", "structure": {"cell": {"a": 14.625, "b": 4.144, "c": 6.45, "beta": 106.17}, "sites": [["Mg", "2a", 0, 0, 0], ["Ag", "4i", 0.0945, 0, 0.4607], ["Ag", "4i", 0.1821, 0, 0.9211], ["Ag", "4i", 0.3603, 0, 0.8011], ["Ag", "4i", 0.4523, 0, 0.2687], ["Ga", "4i", 0.2753, 0, 0.3554]], "relaxed_in": "r²SCAN", "starting_structure": "a calculated one from the Alexandria database"}, "values": {"filled_shells": {"Ag 4d": {"electrons_per_atom": 9.8, "centre_eV": -5.14, "lower_mark_eV": -6.4, "upper_mark_eV": -3.9}, "Ga 4s": {"electrons_per_atom": 1.4, "centre_eV": -6.3, "lower_mark_eV": -9.3, "upper_mark_eV": -1.3}, "Ga 4p": {"electrons_per_atom": 2.6, "centre_eV": -3.48, "lower_mark_eV": -7.1, "upper_mark_eV": -0.5}}, "states_at_the_fermi_level_per_eV_per_atom": 0.24, "mean_states_per_eV_per_atom_in_ranges_from_the_fermi_level": {"−1.5 to 0 eV": 0.28, "−0.3 to 0 eV": 0.26, "0 to 0.3 eV": 0.26, "0 to 1.5 eV": 0.25}, "shares_at_the_fermi_level_percent": {"Ga 4p": 36, "Ag 4d": 12, "Ga 4s": 6, "the rest": 46}, "states_at_the_fermi_level_per_eV_per_atom_of_its_element": {"Ag 4d": 0.04, "Ga 4s": 0.08, "Ga 4p": 0.48}}, "ground_state": {"method": "r²SCAN", "program": "our DFT code", "energy_above_hull_meV_per_atom": 12, "magnetic_order": "none"}, "notes_on_the_results": {"notes": ["Within 1.5 eV of the Fermi level the density of states, per eV and atom and averaged over about 0.1 eV, is highest (0.30) at −1.10 eV. Within 1.5 eV of the Fermi level it is lowest (0.24) at +1.35 eV.", "The rest of the states lies in shells that aren't named, such as most elements' outer s, or in no orbital, as between the atoms. At the Fermi level it is so large that the named shells are a poor description. Most metals' empty p shells aren't projected on, so their neighbours' counts and shares take in part of that weight."]}, "run_times": {"this_property": ["Our DFT code, r²SCAN single point with density of states (11 atoms, 486 k-points, 3,179-point k-mesh for the density of states): 1.8 min on 16 vCPUs (Intel Xeon)."]}}